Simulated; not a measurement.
{"formula": "Fe", "space_group": "Im-3m", "property": "Bader charges", "method": {"name": "r²SCAN, with Bader's analysis of the density", "program": "our DFT code", "known_error": "In our tests on over 100 crystals, our DFT code's and VASP's mean charges of an element differed by 0.01 e in the median, and by about 0.3 e at most, in perchlorates, where our DFT code's match a calculation with all the electrons."}, "notes": ["A Bader charge is not an oxidation state: in a salt it's usually smaller, and in an alloy it also counts how the atoms share the space.", "Our own script averages the atoms' charges, and gives any maximum of the density on a bond between two like atoms of a non-metal or metalloid to those atoms.", "Electrons between the atoms, as in an electride, count as an atom's unless the density has a maximum there.", "The remaining notes are on the crystal's structure and ground state.", "r²SCAN can give a metal moments that are too large, or that the real one lacks, and can choose the wrong order."], "caution": "The crystal's structure or ground state is in some doubt; see the notes after the results.", "values": {"mean_charges_e": {"Fe": 0.0}, "mean_basin_volumes_Å3": {"Fe": 11.8}}, "structure": {"cell": {"a": 2.867}, "sites": [["Fe", "2a", 0, 0, 0]], "relaxed_in": "r²SCAN", "starting_structure": "a calculated one from the Alexandria database"}, "ground_state": {"method": "r²SCAN", "program": "our DFT code", "energy_above_hull_meV_per_atom": 0, "magnetic_order": "ferromagnetic"}, "notes_on_the_results": {"notes": ["The remaining notes are on the crystal's structure and ground state.", "The crystal's relaxation moved far from the starting structure.", "The crystal's relaxation began in space group Fmm2 with 3 atoms in the primitive cell, and ended within 0.03 Å of the higher symmetry of space group Im-3m."]}, "run_times": {"this_property": ["Our DFT code, r²SCAN single point with Bader charges (3 atoms, 6,561 k-points, spin-polarised): 36 s on 16 vCPUs (AMD EPYC)."]}}